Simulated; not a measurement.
{"formula": "Mg2VO3", "space_group": "P-3m1", "property": "lattice thermal conductivity", "of": {"temperature_K": 600}, "method": {"name": "the phonons' Boltzmann equation with three-phonon, four-phonon and isotope scattering but none by spins, and wave-like tunnelling between branches, on forces from r²SCAN+U", "program": "The DFT code, phono3py 4.13 and FourPhonon 1.3, with our own scripts for the force constants", "known_error": "In our test of r²SCAN near 300 K on 44 crystals that are bonded in three dimensions, it lay typically 13% above single crystals' measured values and 50% above polycrystals', and one in ten was off by a factor of 2. None of those was a metal or a magnet, or held hydrogen."}, "notes": ["The crystal is taken as perfectly ordered, and any mixing of its elements on one kind of site, as in a solid solution, would usually lower the conductivity, and greatly if their masses differ widely.", "The conductivity is a mean over directions, for the perfect lattice as it is at 0 K, whether or not that survives to this temperature.", "The force constants were fitted to the forces in 32 randomly displaced supercells, with Born charges found by perturbation theory with PBEsol+U, on the crystal as relaxed in that, with a U of 2.4 eV on V.", "The strongest bonds set the cubic forces' share, which says little of a loosely held atom.", "The carriers' medians are weighted by the heat that each mode carries, and that of the free path needn't be the product of the other two. These medians follow whichever modes still carry the heat, so more scattering can raise them.", "Branches are counted from the lowest at each wavevector.", "The phonons' mesh has 2,023 wavevectors, and a listed mode's share of the heat is that of all its equivalent wavevectors together. The modes nearest Γ also stand for the longer waves that the mesh misses, so their shares, and those of the lowest frequencies, depend on the mesh.", "Tunnelling between branches is in the conductivity, and is left out of the shares of the heat and of the medians.", "The grains' walls are taken to scatter every phonon. The values by axis within one grain have the bulk crystal's tunnelling.", "An element's sites are numbered in the order in which the structure lists them.", "The heat capacity and the diffusivity too are the vibrations' alone.", "Wavevectors q are in the reciprocal axes of the conventional cell.", "The remaining notes are on the crystal's structure and ground state.", "In our tests on oxides, the gap in r²SCAN with a U missed measured ones by 0.5 eV on average, and was about as often too wide as too narrow.", "r²SCAN+U can choose the wrong magnetic order, or give one to a crystal that really has none."], "caution": "The crystal's structure or ground state is in some doubt; see the notes after the results.", "values": {"conductivity_W_per_m_K": 14, "conductivity_by_axis_W_per_m_K": {"a": 15, "b": 15, "c": 11}, "isotopically_pure_conductivity_W_per_m_K": 14, "conductivity_in_100_nm_grains_W_per_m_K": 11, "conductivity_by_axis_within_one_100_nm_grain_W_per_m_K": {"a": 12, "b": 12, "c": 7.4}, "frequency_below_which_heat_is_carried_in_100_nm_grains_cm-1": {"50%": 220, "90%": 382}, "percent_of_heat_by_the_lowest_three_branches_in_100_nm_grains": 56, "lattice_thermal_diffusivity_mm2_per_s": 3.4, "isochoric_heat_capacity_MJ_per_m3_K": 4.03, "heat_carriers": {"median_free_path_nm": 10, "median_speed_km_per_s": 4.2, "median_lifetime_ps": 2.6, "percent_of_heat_capacity_that_carries_half_the_heat": 3.6}, "frequency_below_which_heat_is_carried_cm-1": {"50%": 191, "90%": 360}, "percent_of_heat_by_frequency_cm-1": {"0 to 50": 3, "50 to 100": 25, "100 to 150": 13, "150 to 200": 12, "200 to 250": 17, "250 to 300": 9, "300 to 350": 10, "350 to 400": 4, "400 to 450": 3, "over 450": 4}, "percent_of_heat_by_branch": {"1": 27, "2": 18, "3": 19, "4": 5, "5": 6, "6": 4, "7 to 18": 21}, "modes_that_carry_the_most_heat": [{"branch": 1, "at": "q = (1/17, 0, 1/7)", "equivalent_wavevectors": 6, "frequency_cm-1": 53, "speed_km_per_s": 5.2, "lifetime_ps": 62, "percent_of_heat": 4.3}, {"branch": 2, "at": "q = (1/17, 0, 1/7)", "equivalent_wavevectors": 6, "frequency_cm-1": 57, "speed_km_per_s": 5.5, "lifetime_ps": 39, "percent_of_heat": 2.9}, {"branch": 3, "at": "q = (0, 0, 1/7)", "equivalent_wavevectors": 2, "frequency_cm-1": 61, "speed_km_per_s": 9.4, "lifetime_ps": 32, "percent_of_heat": 2.6}, {"branch": 3, "at": "q = (1/17, 0, 0)", "equivalent_wavevectors": 6, "frequency_cm-1": 63, "speed_km_per_s": 8.1, "lifetime_ps": 12, "percent_of_heat": 2.5}, {"branch": 3, "at": "q = (0, 1/17, 1/7)", "equivalent_wavevectors": 6, "frequency_cm-1": 87, "speed_km_per_s": 8.6, "lifetime_ps": 8.9, "percent_of_heat": 1.6}, {"branch": 1, "at": "q = (0, 1/17, 1/7)", "equivalent_wavevectors": 6, "frequency_cm-1": 53, "speed_km_per_s": 5.3, "lifetime_ps": 19, "percent_of_heat": 1.4}, {"branch": 2, "at": "q = (1/17, 0, 0)", "equivalent_wavevectors": 6, "frequency_cm-1": 42, "speed_km_per_s": 5.4, "lifetime_ps": 15, "percent_of_heat": 1.4}, {"branch": 1, "at": "q = (1/17, 1/17, 2/7)", "equivalent_wavevectors": 12, "frequency_cm-1": 97, "speed_km_per_s": 4.9, "lifetime_ps": 14, "percent_of_heat": 1.2}], "heat_capacity_weighted_anharmonic_linewidth_percent_of_frequency": 1.6, "cubic_forces_at_classical_thermal_displacements_percent_of_harmonic": 20, "four_phonon_percent_of_heat_carrying_phonons_scattering": 15, "tunnelling_percent_of_conductivity": 3}, "structure": {"cell": {"a": 2.983, "c": 7.427}, "sites": [["Mg", "2d", "1/3", "2/3", 0.3367], ["V", "1a", 0, 0, 0], ["O", "1b", 0, 0, 0.5], ["O", "2d", "1/3", "2/3", 0.8229]], "relaxed_in": "r²SCAN+U (U = 1 eV on V)", "starting_structure": "a calculated one from the Open Quantum Materials Database"}, "ground_state": {"method": "r²SCAN+U", "program": "dft", "energy_above_hull_meV_per_atom": 0, "magnetic_order": "antiferromagnetic"}, "notes_on_the_results": {"notes": ["The forces are those of the antiferromagnetic state that was calculated, at 0 K. Its spins then have less symmetry than the crystal, so the fit averages the force constants over their domains, and misses the harmonic forces by 5.4%. Heat that the spins carry is left out, and so is their scattering of phonons. That scattering would lower the lattice's part, above all where the spins are disordered. In our test at 300 K, MnF₂, MnO and MnTe, and NiO and Fe₂O₃ with a U, came out at 0.7 to 1.4 times their measured conductivities, but Cr₂O₃ at 3.4 times.", "The conductivity would be 23% higher without four-phonon scattering, and 1% lower in the relaxation-time approximation.", "Our own correction for the longest sound waves, which phono3py's mesh samples poorly, gives 7% of the conductivity.", "Tunnelling isn't calculated again for the mean values without four-phonon scattering, with one isotope of each element and in grains, but is held at 0.44 W/(m K).", "By the fitted force constants, the lowest optical mode at Γ is 213 cm⁻¹, moving the atoms mostly perpendicular to c, with 46% of its kinetic energy on V, 35% on Mg and 19% on O (17% on O1); and the lowest mode of the waves that double the cell, at A, is 113 cm⁻¹, moving the atoms mostly perpendicular to c, with 59% of its kinetic energy on V, 25% on O (25% on O2) and 16% on Mg.", "A separate calculation of its harmonic spectrum, by frozen waves, found no imaginary mode at its own wavevectors.", "The remaining notes are on the crystal's structure and ground state.", "The lowest calculated mixture of competing phases rests on the fitted energy of V, with which that metal's compounds are usually off by 0.1 eV for each of its atoms, and seldom by over 0.3. Alloys and other metal-rich compounds of V are left out in r²SCAN+U, and one of them might lower the mixture.", "A non-collinear magnetic order, of which none was calculated, is likely to be lower.", "In its magnetic order, a distortion strains the crystal by up to 0.3% and shifts atoms by up to 0.05 Å, which is averaged out in the structure that is given."]}, "run_times": {"this_property": ["Drawing of randomly displaced supercells: 1 s on 4 vCPUs (AMD EPYC).", "r²SCAN+U single point, 36 runs (spin-polarised): from 15 s (72 atoms, 4 k-points) to 68 s (120 atoms, 2×2×2 k-mesh) on 16 vCPUs (AMD EPYC), summing to 19 min.", "PBEsol+U single point (24 atoms, 48 k-points, spin-polarised): 17 s on 4 vCPUs (AMD EPYC).", "PBEsol+U single point (24 atoms, 160 k-points, spin-polarised): 11 s on 16 vCPUs (AMD EPYC).", "PBEsol+U relaxation (24 atoms, 48 k-points, spin-polarised, 6 steps): 9 s on 16 vCPUs (AMD EPYC).", "PBEsol+U single point with band energies, 3 runs (24 atoms, 160 k-points, spin-polarised): from 19 s (bands at 26 k-points) to 27 s (bands at 20 k-points) on 16 vCPUs, summing to 71 s.", "PBEsol+U DFPT permittivity and Born charges with their ground state (24 atoms, 75 k-points, 144-point k-mesh for the field's response in a reduced basis, spin-polarised): 5.5 min on 16 vCPUs (AMD EPYC).", "phono3py and FourPhonon, phonon Boltzmann transport with three-phonon scattering and randomly sampled four-phonon processes, after a fit of force constants to given forces (6 atoms, 2,023 three-phonon q-points): 2.7 min on 16 vCPUs (AMD EPYC).", "Together these used 7.8 vCPU-hours."]}}